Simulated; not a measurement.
{"step": "CHCHCHCCHO* → CCHCHCCHO* + H*", "face": "Ir(111)", "about": "Part of a network of reactions for the thermal atomic layer deposition of Ir on itself. The slab was cut from the crystal at rev-vdW-DF2's lattice (a = 3.859 Å), and is 11.1 Å thick, with its lowest 67% of atoms held. In rev-vdW-DF2's tests of this slab with Cl, CO and an adatom, a finer k-mesh than the energies' moved an energy of adsorption by up to 0.02 eV (1.0%), a wider cell (where the site was the same) by 0.05 eV (2.3%), and more held layers by 0.06 eV (2.9%), where the percentages are of those energies' mean size.", "method": "Plane-wave PAW DFT in our DFT code. rev-vdW-DF2 made the structures and vibrations, from starts that learned potentials proposed, and r²SCAN+rVV10, optB88-vdW and RPBE are single points on those structures. optB88-vdW is close kin to rev-vdW-DF2, so their agreement shows little, and RPBE has no dispersion, so it binds large fragments too weakly. A star marks what is adsorbed. Each fragment is alone in its cell on a clean face, where a film that grows is crowded and rough. Energies are electronic, with no zero-point energy unless they say so. The slab is Ir96, with its lowest 64 atoms held, in a cell of 1.03 nm² by 27.5 Å, with a dipole correction. Its k-mesh is 2×2 shifted for structures and 3×3 shifted for energies, which are extrapolated from a Gaussian smearing of 0.2 eV. Each energy had a search for lower electronic states. rev-vdW-DF2's also tested for a magnet, and the other methods have spin only where it found one. Wavenumbers are with the slab held still, so by the reduced mass the stretch of a bond to one of its atoms is too low, by up to about half where that atom is much the lighter. Reactants and products are each at their lowest found, and apart, from runs that aren't among those timed here. Atoms count as bonded within 1.22 times the sum of their covalent radii plus 0.1 Å, and hollows of different stacking aren't told apart.", "search": "The learned potential PET-MAD began 18 scans and 40 guesses with the bonds half made, and refined the lowest, which it also tried at 24 other places. Another learned potential climbed from 32 copies of the lowest tops. DFT tried 4 of the lowest paths, and a lower one may exist. Moves between sites and conformers are taken to be faster than the step. One calculator jumped between all these structures, which is the likely cause of any warning on its trajectory's energy.", "known_errors": ["Against 15 barriers of small molecules on Ru, Rh, Ir and NiAl, derived from measurements (three are those of functionals that match molecular beams, one of them RPBE), the mean absolute error was 0.41 eV (46% of the mean size) in rev-vdW-DF2, 0.50 (55%) in r²SCAN+rVV10, 0.35 (39%) in optB88-vdW and 0.16 (18%) in RPBE. On average rev-vdW-DF2 put the 7 from the gas 0.56 eV (77%) too low, the 5 splittings on the surface 0.29 eV (31%) too low and the 3 recombinations 0.28 eV (22%) too high. In rev-vdW-DF2, 29 differences between them of over 0.2 eV (0.87 on average) were 58% off, and 86% had the right sign. So rev-vdW-DF2 missed our pass mark (0.2 eV and 25%, with differences under 50% off and 85% right in sign). RPBE met it. Trends between faces are barely tested. No measured case had a halogen, a precursor or a large ligand, or was on Mo or a silicide.", "A random 162 steps were searched again on PET-MAD alone, about three times as hard and from another seed. In rev-vdW-DF2 its top was over 0.1 eV lower (about 14% of a typical barrier) in 24, and that much higher in 11. Only 10 of the lower ones were converged saddles that lead to the products, and those were at most 0.5 eV lower.", "As a test of the program alone, VASP made r²SCAN+rVV10 single points on the same structures for 1099 steps of smaller fragments without spin. Its barriers differed from our DFT code's by a mean 0.004 eV (0.6% of their mean size), and by at most 0.03."], "outcome": "The top is a saddle that was converged on DFT's forces, with a negative curvature along its mode. DFT relaxations from its two sides gave the structures before and after it. Those could stop at 0.05 eV/Å, so either may be a shelf and no true minimum.", "top_above_the_reactants_eV": {"rev-vdW-DF2": 0.63, "r²SCAN+rVV10": 0.56, "optB88-vdW": 0.61, "RPBE": 0.53, "range": "0.10 eV, 17% of their mean size (0.07 eV without RPBE)"}, "reaction_energy_eV": {"rev-vdW-DF2": -0.01, "r²SCAN+rVV10": -0.08, "optB88-vdW": 0.08, "RPBE": 0.07, "range": "0.16 eV, of values near zero (0.16 eV without RPBE)", "signs": "differ"}, "rates": {"about": "By transition-state theory, at kT/h over the highest in free energy of the top and the two sides, with no tunnelling, diffusion or count of equivalent paths. Where two fragments meet, a constant is per site, and is to be multiplied by both coverages. The adsorbate's atoms vibrate harmonically on a rigid slab, with imaginary modes and those under 50 cm⁻¹ raised to that, which understates the entropy of what is loosely bound.", "°C": [200, 300, 400], "forward": {"rev-vdW-DF2_zero_point_change_to_the_top_eV": -0.14, "rev-vdW-DF2_prefactor_over_the_top_at_300_°C_per_s": "1.7e+13", "log10_rate_constant_per_s": {"rev-vdW-DF2": [7.9, 8.9, 9.6], "r²SCAN+rVV10": [8.7, 9.5, 10.2], "optB88-vdW": [8.1, 9.1, 9.8], "RPBE": [9.0, 9.8, 10.4], "range": [1.1, 0.9, 0.8], "range_without_RPBE": [0.8, 0.6, 0.6]}}, "backward": {"rev-vdW-DF2_zero_point_change_to_the_top_eV": -0.01, "rev-vdW-DF2_prefactor_over_the_top_at_300_°C_per_s": "1.1e+13", "log10_rate_constant_per_s": {"rev-vdW-DF2": [6.3, 7.5, 8.4], "r²SCAN+rVV10": [6.2, 7.4, 8.3], "optB88-vdW": [7.4, 8.4, 9.1], "RPBE": [8.1, 9.0, 9.6], "range": [1.9, 1.6, 1.3], "range_without_RPBE": [1.2, 1.0, 0.8]}}}, "in_rev-vdW-DF2": {"apart": {"CHCHCHCCHO*": "C to 2 Ir (×2); C to 1 Ir (×2); O to 1 Ir", "CCHCHCCHO*": "C to 3 Ir; C to 1 Ir (×2); C to 2 Ir; O to 1 Ir", "H*": "H to 1 Ir"}, "along_the_path": {"before": {"eV_against_the_top_on_the_structures_mesh": -0.08, "parting_C1–H2_Å": 1.16, "bonded": "C to 3 Ir; C to 1 Ir (×2); O to 1 Ir"}, "top": {"eV_against_the_top_on_the_structures_mesh": 0.0, "parting_C1–H2_Å": 1.43, "bonded": "C to 3 Ir; H to 1 Ir; C to 1 Ir (×2); O to 1 Ir"}, "after": {"eV_against_the_top_on_the_structures_mesh": -0.51, "parting_C1–H2_Å": 2.43, "bonded": "C to 3 Ir; H to 1 Ir; C to 1 Ir (×2); O to 1 Ir"}}, "at_the_top": {"bonds_to_the_slab_Å": {"C1–Ir(s)": [1.98, 2.1, 2.11], "H2–Ir(s)": [1.69], "C3–Ir(s)": [2.28], "C7–Ir(s)": [2.02], "O10–Ir(s)": [2.12]}, "own_bonds_Å": {"C1–C3": 1.45, "C3–C5": 1.45, "C5–C7": 1.38, "C7–C8": 1.43, "C8–O10": 1.27}, "bader_charge_e": -0.6, "bader_charges_e": {"C1": -0.36, "C3": -0.05, "C5": 0.0, "C7": -0.13, "C8": 0.79, "O10": -1.03}, "work_function_eV": {"clean": 5.75, "with_it": 4.66}, "d_band_centre_of_the_bonded_atoms_when_clean_eV": -2.13, "largest_move_of_a_slab_atom_Å": 0.16, "wavenumbers_cm-1": "662i 112 165 206 262 303 342 372 405 474 485 536 588 636 710 792 896 907 1012 1149 1171 1243 1309 1330 1442 1475 1858 2936 3002 3041", "structure_Å": "C1 0.00 0.00 1.36; H2 -1.17 0.70 1.79; C3 0.17 -1.09 2.30; H4 -0.68 -1.32 2.94; C5 1.48 -1.44 2.81; H6 1.53 -1.67 3.89; C7 2.64 -1.52 2.06; C8 3.89 -1.64 2.74; H9 3.91 -1.70 3.84; O10 5.03 -1.66 2.19; Ir(s) -0.12 -1.70 0.12; Ir(s) -1.54 0.79 0.14; Ir(s) 1.26 0.82 0.07; Ir(s) 2.62 -1.61 0.05; Ir(s) 5.33 -1.60 0.09"}}, "run_times": ["a search for a fragment's poses with the learned potential PET-MAD (106 atoms): 1,256 s on 16 vCPUs (AMD EPYC).", "a search for a step's saddles with the learned potential PET-MAD (106 atoms): 1,056 s on 16 vCPUs (AMD EPYC).", "rev-vdW-DF2 search for a saddle and its ends in our DFT code, with the learned potential PET-MAD choosing the steps, 2 runs (106 atoms): 851 to 1,132 s each on 16 vCPUs (AMD EPYC).", "rev-vdW-DF2 relaxation of a slab in our DFT code (96 atoms): 58 s on 16 vCPUs (AMD EPYC).", "rev-vdW-DF2 single point on a slab in our DFT code, with a search for lower electronic states, 3 runs (96 to 106 atoms): 30 to 673 s each on 16 vCPUs (AMD EPYC).", "r²SCAN+rVV10 single point on a slab in our DFT code, with a search for lower electronic states, 2 runs (96 to 106 atoms): 206 to 453 s each on 16 vCPUs (AMD EPYC).", "optB88-vdW single point on a slab in our DFT code, with a search for lower electronic states, 2 runs (96 to 106 atoms): 52 to 122 s each on 16 vCPUs (AMD EPYC).", "RPBE single point on a slab in our DFT code, with a search for lower electronic states, 2 runs (96 to 106 atoms): 39 to 84 s each on 16 vCPUs (AMD EPYC).", "searches for saddles and their ends with a learned potential, and not DFT (106 atoms): 13 s on one shared H100.", "rev-vdW-DF2 force constants of an adsorbate by finite differences in our DFT code, 2 runs (106 atoms): 939 to 1,033 s each on 16 vCPUs (AMD EPYC)."]}